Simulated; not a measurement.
{"formula": "LaCuAl3", "space_group": "I4mm", "property": "Bader charges", "method": {"name": "r²SCAN, with Bader's analysis of the density", "program": "our DFT code", "known_error": "In our tests on over 100 crystals, our DFT code's and VASP's mean charges of an element differed by 0.01 e in the median, and by about 0.3 e at most, in perchlorates, where our DFT code's match a calculation with all the electrons."}, "notes": ["Sites are numbered by element in the order of the structure's list, and are given only where an element's atoms differ by 0.05 e or more.", "A Bader charge is not an oxidation state: in a salt it's usually smaller, and in an alloy it also counts how the atoms share the space.", "Our own script averages the atoms' charges, and gives any maximum of the density on a bond between two like atoms of a non-metal or metalloid to those atoms.", "Electrons between the atoms, as in an electride, count as an atom's unless the density has a maximum there."], "structure": {"cell": {"a": 4.28, "c": 10.696}, "sites": [["La", "2a", 0, 0, 0], ["Cu", "2a", 0, 0, 0.3659], ["Al", "2a", 0, 0, 0.5937], ["Al", "4b", 0, 0.5, 0.2499]], "relaxed_in": "r²SCAN", "starting_structure": "a calculated one from the Materials Project"}, "values": {"mean_charges_e": {"La": 1.36, "Cu": -2.2, "Al": 0.28}, "charges_of_unlike_sites_e": {"Al1": -0.29, "Al2": 0.56}, "mean_basin_volumes_Å3": {"La": 22.7, "Cu": 25.6, "Al": 16.6}}, "ground_state": {"method": "r²SCAN", "program": "our DFT code", "energy_above_hull_meV_per_atom": 0, "magnetic_order": "none"}, "run_times": {"this_property": ["Our DFT code, r²SCAN single point with Bader charges (5 atoms, 864 k-points): 13 s on 4 vCPUs (Intel Xeon)."]}}